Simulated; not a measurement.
{"series": "Adatoms on Ta(110) with Zn in a quarter of its top layer", "what_changes": "the adatom", "about": "These values are gathered from the members' own records, and the series may have further members that aren't given here. A pair of members is compared in the methods that have both. The methods disagree on it if two put it in opposite orders, each by more than any stated margin, and it's otherwise too close to tell if one is within that margin. Signs are counted likewise. A percentage is null where the mean size is within the margin. Agreement between methods doesn't show that they're right.", "quantities": [{"quantity": "barrier for hopping, in the easiest direction, in eV", "methods_and_checks": ["Plane-wave PAW in the DFT code. Sites and paths were searched on a learned potential that was corrected to each member's first method, and were converged in every semilocal one, while any hybrid's values are single points. A barrier for hopping is the highest saddle on the lowest route that was found from the adatom's lowest site to a copy of it, less that site's energy. On flat faces, mostly of metals, r²SCAN+rVV10's barriers have a median error of 26% against 87 measurements, which misses our mark of 20%. No strained, capped, alloyed or partly covered metal was among them."], "members": [{"member": "Co", "note": "Its own record lists a doubt.", "r²SCAN+rVV10": 0.841, "PBEsol": 0.953, "RPBE": 0.884}, {"member": "Cu", "note": "Its own record lists a doubt, and the adatom is only metastable on the surface. A rearranged structure has an adsorption energy of -4.06 eV in r²SCAN+rVV10.", "r²SCAN+rVV10": 0.511, "PBEsol": 0.492, "RPBE": 0.41}, {"member": "Mo", "r²SCAN+rVV10": 1.251, "PBEsol": 1.257, "RPBE": 1.201}, {"member": "Ru", "r²SCAN+rVV10": 1.204, "PBEsol": 1.169, "RPBE": 1.104}, {"member": "W", "r²SCAN+rVV10": 1.397, "PBEsol": 1.354, "RPBE": 1.301}], "agreement": {"margin": 0.02, "all methods": {"on_each_member's_sign": {"agree": 5, "disagree": 0}, "on_each_pair's_order": {"agree": 10, "disagree": 0}}, "PBEsol against r²SCAN+rVV10": {"on_each_member's_sign": {"agree": 5, "disagree": 0}, "on_each_pair's_order": {"agree": 10, "disagree": 0}, "mean_difference": 0.0042, "mean_absolute_difference_as_percent_of_the_mean_size": 4.1, "mean_absolute_difference_in_changes_between_members_as_percent_of_their_mean_size": 16.1}, "RPBE against r²SCAN+rVV10": {"on_each_member's_sign": {"agree": 5, "disagree": 0}, "on_each_pair's_order": {"agree": 10, "disagree": 0}, "mean_difference": -0.0608, "mean_absolute_difference_as_percent_of_the_mean_size": 7.5, "mean_absolute_difference_in_changes_between_members_as_percent_of_their_mean_size": 15.5}}}, {"quantity": "barrier for exchange with a surface atom, in eV", "methods_and_checks": ["Plane-wave PAW in the DFT code. Sites and paths were searched on a learned potential that was corrected to each member's first method, and were converged in every semilocal one, while any hybrid's values are single points. In an exchange the adatom takes a surface atom's place, and that atom becomes the adatom. On flat faces, mostly of metals, r²SCAN+rVV10's barriers have a median error of 26% against 87 measurements, which misses our mark of 20%. No strained, capped, alloyed or partly covered metal was among them."], "members": [{"member": "Co", "note": "Its own record lists a doubt.", "r²SCAN+rVV10": 0.908, "PBEsol": 0.728}, {"member": "Cu", "note": "Its own record lists a doubt, and the adatom is only metastable on the surface. A rearranged structure has an adsorption energy of -4.06 eV in r²SCAN+rVV10.", "r²SCAN+rVV10": 0.87, "PBEsol": 0.835, "RPBE": 0.73}, {"member": "Mo", "r²SCAN+rVV10": 1.11, "PBEsol": 1.005, "RPBE": 0.837}, {"member": "Ru", "r²SCAN+rVV10": 0.974, "PBEsol": 0.867}, {"member": "W", "r²SCAN+rVV10": 1.08, "PBEsol": 0.982, "RPBE": 0.837}], "agreement": {"margin": 0.02, "all methods": {"on_each_member's_sign": {"agree": 5, "disagree": 0}, "on_each_pair's_order": {"agree": 8, "disagree": 1, "too_close_to_tell": 1}}, "PBEsol against r²SCAN+rVV10": {"on_each_member's_sign": {"agree": 5, "disagree": 0}, "on_each_pair's_order": {"agree": 9, "disagree": 1}, "mean_difference": -0.105, "mean_absolute_difference_as_percent_of_the_mean_size": 10.6, "mean_absolute_difference_in_changes_between_members_as_percent_of_their_mean_size": 45.9}, "RPBE against r²SCAN+rVV10": {"on_each_member's_sign": {"agree": 3, "disagree": 0}, "on_each_pair's_order": {"agree": 2, "disagree": 0, "too_close_to_tell": 1}, "mean_difference": -0.219, "mean_absolute_difference_as_percent_of_the_mean_size": 21.4, "mean_absolute_difference_in_changes_between_members_as_percent_of_their_mean_size": 55.4}}}, {"quantity": "adsorption energy, in eV", "methods_and_checks": ["Plane-wave PAW in the DFT code. Sites and paths were searched on a learned potential that was corrected to each member's first method, and were converged in every semilocal one, while any hybrid's values are single points. An adsorption energy is from the clean slab and the free atom, and is negative where the atom binds. Against 26 measured adsorption energies of metal atoms, nearly all on metals, r²SCAN+rVV10's median error is 26% (0.53 eV; always guessing the measured median gives 15%), and it binds too strongly in 21. That misses our mark of 10%."], "members": [{"member": "Co", "note": "Its own record lists a doubt.", "r²SCAN+rVV10": -4.521, "PBEsol": -5.389, "RPBE": -4.169}, {"member": "Cu", "note": "Its own record lists a doubt, and the adatom is only metastable on the surface. A rearranged structure has an adsorption energy of -4.06 eV in r²SCAN+rVV10.", "r²SCAN+rVV10": -3.914, "PBEsol": -3.837, "RPBE": -3.096}, {"member": "Mo", "r²SCAN+rVV10": -4.765, "PBEsol": -5.749, "RPBE": -4.545}, {"member": "Ru", "r²SCAN+rVV10": -6.662, "PBEsol": -7.494, "RPBE": -6.115}, {"member": "W", "r²SCAN+rVV10": -6.307, "PBEsol": -7.06, "RPBE": -5.832}], "agreement": {"margin": 0.02, "all methods": {"on_each_member's_sign": {"agree": 5, "disagree": 0}, "on_each_pair's_order": {"agree": 10, "disagree": 0}}, "PBEsol against r²SCAN+rVV10": {"on_each_member's_sign": {"agree": 5, "disagree": 0}, "on_each_pair's_order": {"agree": 10, "disagree": 0}, "mean_difference": -0.672, "mean_absolute_difference_as_percent_of_the_mean_size": 13.4, "mean_absolute_difference_in_changes_between_members_as_percent_of_their_mean_size": 30.7}, "RPBE against r²SCAN+rVV10": {"on_each_member's_sign": {"agree": 5, "disagree": 0}, "on_each_pair's_order": {"agree": 10, "disagree": 0}, "mean_difference": 0.482, "mean_absolute_difference_as_percent_of_the_mean_size": 9.2, "mean_absolute_difference_in_changes_between_members_as_percent_of_their_mean_size": 19.1}}}]}